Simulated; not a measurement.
{"material": "HfNi₂Ga on α-Ga₂O₃(0001)", "family": "contacts to zinc oxide and gallium oxide", "design": {"semiconductor": "alpha-Ga2O3", "face": "(0001)", "contact": "HfNi2Ga"}, "name": "HfNi₂Ga on α-Ga₂O₃(0001)", "semiconductor": "alpha-Ga2O3", "semiconductor_face": "(0001)", "contact": "HfNi2Ga", "contact_structure": "relaxed from COD 1523077", "contact_space_group": "Fm-3m", "spin": "none, so any magnetic order is left out", "terminating_element": null, "segregated_element": null, "method": "Periodic cells of alternating semiconductor and contact, each with two interfaces and its own orientation of the contact, which takes the strain. The learned potential PET-MAD chose each cell's endings and arrangement. Our DFT code then relaxed all but the semiconductor's middle in r²SCAN (PAW, 480 eV). A barrier joins r²SCAN's Fermi level to the bulk's HSE06 band edges through the electrostatic potential in that middle, with spin–orbit coupling in the valence edge. It and the interface energy are means of the cell's two interfaces. The interface energy is against the bulk semiconductor and the strained contact, whose strain energy is the learned potential's, at the chemical potentials given, which are in the middle of any range that is left free, and against the pure element for any added atoms. That with no reservoir has each cell at the potentials that favour it least, of those that the two crystals allow. A relaxation has settled once its forces are under 0.12 eV/Å and the next step promises under 0.03 eV, or once they are under 0.35 eV/Å and two steps have gained under 0.03 eV.", "check_against_measurements": {"summary": "This method failed its comparison with measurements on such contacts. Against published electron barriers of 28 contacts on ZnO and β-Ga₂O₃, it was 0.57 eV off (root mean square), and 0.28 eV too low on average. The difference between two contacts was 0.75 eV off, which is worse than the 0.25 eV of predicting none, as it makes barriers vary with the metal far more than measured ones do. Compounds and interface energies are unchecked. That comparison came before the search was made to favour stoichiometric faces, and a rerun of most of its cases was still worse than predicting none. The calculated gaps of ZnO and β-Ga₂O₃ are only 2.50 and 4.19 eV, against a measured 3.35 (as quoted in Allen's thesis, University of Canterbury, 2008) and 4.88 (as quoted by Mock et al., Physical Review B 96, 245205, 2017), so hole barriers are probably too low. So these values are this method's, and aren't known to be a real contact's.", "properties": {}}, "notes": ["every interface is clean and at 0 K; the search lets the outer 3 to 4 Å of each crystal mix, which for a reactive metal can take up most or all of the contact, as that may be only 11 Å thick", "the search is short and can miss the lowest arrangement, and the barriers have no image lowering or band bending", "the k-mesh is shifted to leave out the zone's centre, so states at a band's very edge aren't sampled; a negative barrier means that the Fermi level lies in the band, and its size is rough", "VASP supplied the band edges' small steps from the k-mesh to the true extrema, and the spin–orbit shift", "in choosing the cells, any more or less O than a stoichiometric face has was priced at whichever end of the semiconductor's range of chemical potentials favours it least"], "caution": "Some of these results are doubtful; see the notes after them.", "electron_barrier_eV": 0.08, "hole_barrier_eV": 4.55, "hse06_band_gap_eV": 4.62, "interface_energy_J_per_m2": -1.09, "interface_energy_with_no_reservoir_J_per_m2": 0.46, "values_are": "means over the cells", "cells_without_a_result": 0, "barrier_standard_error_eV": 0.27, "barrier_standard_error_is": "from the 0.27 eV by which such a contact's cells usually scatter", "chemical_potentials_against_the_elements_eV": {"Ga": -0.74, "O": -2.96, "Hf": -0.74, "Ni": -0.37}, "cells": [{"contact_face": "(111)", "contact_strains_percent": [1.3, 1.3], "area_angstrom2": 64.5, "formula": "Ga69Hf21Ni32O90", "electron_barrier_eV": 0.08, "hole_barrier_eV": 4.55, "interface_energy_J_per_m2": -1.09, "rough_electron_barriers_at_the_semiconductors_upper_and_lower_faces_from_the_field_in_its_middle_eV": [0.31, -0.16], "depth_of_the_deepest_atom_whose_bonding_differs_from_the_bulks_angstrom": 3.7, "k_mesh": [4, 4, 1], "largest_force_eV_per_angstrom": 0.052, "relaxation_settled": true, "thickest_mixed_layer_angstrom": 1.3, "contact_atoms": 69, "contact_atoms_over_3.6_angstrom_from_the_semiconductors": 48, "structure_from_the_learned_potential": {"lattice_angstrom": [[0.0, 8.633, 0.0], [-7.476, -4.317, 0.0], [0.461, 4.343, 37.607]], "species": ["Ni", "Ni", "Ni", "Ni", "Ga", "Ga", "Ga", "Ga", "Ni", "Ni", "Ni", "Ni", "Hf", "Hf", "Hf", "Hf", "O", "O", "O", "O", "O", "O", "O", "O", "O", "Hf", "Ga", "Ga", "Ga", "Ga", "Ga", "O", "O", "O", "O", "O", "O", "O", "O", "O", "Ga", "Ga", "Ga", "Ga", "Ga", "Ga", "O", "O", "O", "O", "O", "O", "O", "O", "O", "Ga", "Ga", "Ga", "Ga", "Ga", "Ga", "O", "O", "O", "O", "O", "O", "O", "O", "O", "Ga", "Ga", "Ga", "Ga", "Ga", "Ga", "O", "O", "O", "O", "O", "O", "O", "O", "O", "Ga", "Ga", "Ga", "Ga", "Ga", "Ga", "O", "O", "O", "O", "O", "O", "O", "O", "O", "Ga", "Ga", "Ga", "Ga", "Ga", "Ga", "O", "O", "O", "O", "O", "O", "O", "O", "O", "Ga", "Ga", "Ga", "Ga", "Ga", "Ga", "O", "O", "O", "O", "O", "O", "O", "O", "O", "Ga", "Ga", "Ga", "Ga", "Ga", "Ga", "O", "O", "O", "O", "O", "O", "O", "O", "O", "Ga", "Ga", "Ga", "Ga", "Ga", "Ga", "O", "O", "O", "O", "O", "O", "O", "O", "O", "Hf", "Hf", "Hf", "Hf", "Ni", "Ni", "Ni", "Ni", "Ga", "Ga", "Ni", "Ga", "Ga", "Ni", "Ni", "Ni", "Hf", "Hf", "Hf", "Hf", "Ni", "Ni", "Ni", "Ni", "Ga", "Ga", "Ga", "Ga", "Ni", "Ni", "Ni", "Ni", "Hf", "Hf", "Hf", "Hf", "Ni", "Ni", "Ni", "Ni", "Ga", "Ga", "Ga", "Ga", "Ni", "Ni", "Ni", "Ni", "Hf", "Hf", "Hf", "Hf"], "cartesian_positions_angstrom": [[-5.284, 2.946, -15.622], [-5.201, -1.375, -15.299], [-1.513, 0.732, -14.851], [-1.527, 5.062, -14.8], [-2.815, 2.881, -14.828], [-6.452, -3.52, -14.845], [-6.5, 0.804, -14.775], [-2.732, -1.398, -14.564], [-0.33, 2.914, -14.156], [-0.13, 7.268, -14.046], [-4.084, 0.77, -14.008], [-4.07, 5.082, -14.015], [-5.137, 2.943, -12.864], [-5.609, -1.102, -12.659], [-0.612, 0.723, -12.394], [-2.034, 4.325, -12.387], [-6.991, 3.22, -11.926], [-4.06, 4.441, -11.854], [-6.992, -0.093, -11.479], [-1.645, 2.572, -11.409], [-6.586, -2.65, -11.357], [-2.095, 0.014, -11.311], [-4.222, -1.479, -11.288], [-1.727, 5.91, -11.255], [-4.712, 1.978, -11.018], [-7.324, 1.666, -10.583], [-4.92, 5.623, -10.438], [-2.866, 1.464, -10.437], [-2.623, -1.38, -10.079], [-0.039, 2.839, -9.862], [-4.936, 2.816, -9.277], [-5.812, 4.394, -9.172], [-0.816, 7.16, -9.134], [-3.484, 5.74, -9.1], [-0.752, 4.451, -9.082], [-3.366, 0.159, -9.057], [-0.995, 1.434, -9.021], [-5.792, -1.598, -8.992], [-3.154, 2.812, -8.996], [-6.044, 1.401, -8.887], [-2.434, 4.408, -8.161], [-0.09, 0.013, -8.162], [-5.0, -0.084, -8.107], [-5.012, -2.849, -7.558], [-2.464, 1.462, -7.554], [0.003, 5.726, -7.489], [-4.042, 4.306, -6.858], [-6.712, 3.018, -6.822], [-4.234, 1.352, -6.81], [-1.742, 5.66, -6.794], [-6.738, -3.026, -6.78], [-1.538, -0.002, -6.768], [-4.221, -1.316, -6.761], [-1.724, 3.044, -6.758], [-6.496, -0.028, -6.729], [-0.005, 2.856, -5.888], [-2.5, -1.426, -5.886], [-4.98, 2.89, -5.886], [-4.998, 0.002, -5.278], [-7.475, -4.316, -5.307], [-2.481, 4.304, -5.297], [-3.254, -0.121, -4.52], [-0.767, 1.564, -4.522], [-3.47, 2.875, -4.527], [-5.734, 4.192, -4.53], [-3.256, 5.875, -4.54], [-5.962, -1.453, -4.513], [-0.748, 4.198, -4.516], [-5.751, 1.577, -4.526], [-0.974, 7.187, -4.533], [-2.492, 1.439, -3.657], [-4.984, -2.878, -3.657], [0.0, 5.755, -3.657], [0.0, 2.878, -3.064], [-2.492, -1.439, -3.064], [-4.984, 2.878, -3.064], [-6.72, 0.128, -2.24], [-1.736, 2.75, -2.24], [-6.498, -2.878, -2.24], [-1.736, 0.128, -2.24], [-4.228, -1.567, -2.24], [-1.513, 5.755, -2.24], [-4.228, 4.445, -2.24], [-6.72, 2.75, -2.24], [-4.005, 1.439, -2.24], [-4.984, 0.0, -1.417], [-7.476, -4.316, -1.417], [-2.492, 4.316, -1.417], [-2.492, 1.439, -0.823], [-4.984, 5.755, -0.823], [-7.476, 1.439, -0.823], [-0.757, 1.311, 0.0], [-5.741, -1.311, 0.0], [-0.979, 4.316, 0.0], [-3.249, 5.627, 0.0], [-0.757, 7.322, 0.0], [-3.471, 0.0, 0.0], [-5.741, 1.311, 0.0], [-3.249, 3.006, 0.0], [-5.963, 4.316, 0.0], [0.0, 2.878, 0.823], [-2.492, -1.439, 0.823], [-4.984, 2.878, 0.823], [-4.984, 0.0, 1.417], [-7.476, -4.316, 1.417], [-2.492, 4.316, 1.417], [-4.228, 1.567, 2.24], [-6.72, -0.128, 2.24], [-4.005, -1.439, 2.24], [-6.72, -2.75, 2.24], [-1.736, -0.128, 2.24], [-6.498, 2.878, 2.24], [-1.736, 5.884, 2.24], [-4.228, 4.188, 2.24], [-1.513, 2.878, 2.24], [-2.492, 1.439, 3.064], [-4.984, -2.878, 3.064], [0.0, 5.755, 3.064], [0.0, 2.878, 3.657], [-2.492, -1.439, 3.657], [-4.984, 2.878, 3.657], [-5.758, -1.566, 4.566], [-3.245, 0.113, 4.514], [-5.964, 1.449, 4.507], [-0.764, 7.068, 4.507], [-5.739, 4.464, 4.537], [-0.951, 1.437, 4.551], [-3.251, 2.74, 4.489], [-0.74, 4.43, 4.539], [-3.471, 5.767, 4.508], [-4.974, 0.015, 5.306], [-7.471, -4.343, 5.307], [-2.508, 4.321, 5.269], [-2.524, 1.386, 5.878], [-4.952, -2.882, 5.925], [0.017, 5.828, 5.896], [-1.798, 2.965, 6.697], [-6.678, 3.046, 6.75], [-6.418, 0.062, 6.754], [-1.683, 5.618, 6.752], [-4.208, 1.309, 6.758], [-4.02, 4.315, 6.773], [-1.508, 0.018, 6.798], [-4.204, -1.365, 6.828], [-6.703, -2.918, 6.946], [-0.045, 3.009, 7.24], [-4.959, 2.851, 7.602], [-2.423, 7.152, 7.771], [-2.344, 4.29, 8.088], [-4.972, -0.149, 8.162], [-0.125, 0.151, 8.169], [-0.6, 3.903, 8.843], [-3.273, -0.172, 8.96], [-0.835, 7.222, 8.977], [-3.018, 5.764, 9.0], [-3.488, 3.126, 9.081], [-5.505, 1.417, 9.114], [-5.974, 4.089, 9.144], [-5.604, -1.605, 9.498], [-0.966, 1.358, 9.582], [-4.562, 5.254, 10.055], [-3.027, 1.404, 10.067], [-6.867, 2.425, 10.216], [-7.386, -1.358, 10.508], [-0.967, 0.834, 11.711], [-0.993, 5.093, 11.724], [-4.882, -1.34, 11.736], [-4.714, 2.99, 11.837], [-2.295, 7.286, 12.255], [-6.017, 0.756, 12.508], [-3.538, 5.158, 12.494], [-2.236, 2.996, 12.519], [-6.058, 5.125, 12.572], [-3.519, 0.816, 12.532], [-7.277, 2.944, 12.76], [-7.26, -1.368, 13.318], [-1.125, 0.701, 14.143], [-4.646, -1.363, 14.146], [-1.116, 5.202, 14.134], [-4.729, 2.949, 14.206], [-6.073, 0.753, 15.055], [-2.193, 2.95, 15.065], [-6.054, 5.129, 15.095], [-2.274, 7.255, 15.216], [-7.249, -1.366, 15.887], [-3.54, 0.799, 15.925], [-7.26, 2.956, 15.881], [-3.538, 5.113, 15.942], [-1.02, 0.802, 16.738], [-4.775, -1.356, 16.76], [-1.029, 5.126, 16.724], [-4.822, 2.973, 16.792], [-2.281, 7.278, 17.697], [-6.024, 5.123, 17.674], [-2.3, 2.958, 17.612], [-6.024, 0.798, 17.646], [-7.289, -1.348, 18.529], [-3.558, 0.805, 18.564], [-7.233, 2.942, 18.509], [-3.539, 5.108, 18.596], [-1.034, 0.811, 19.366], [-4.807, -1.346, 19.407], [-1.03, 5.12, 19.372], [-4.788, 2.964, 19.436], [-2.381, 7.273, 20.232], [-5.967, 5.16, 20.271], [-2.316, 2.992, 20.109], [-5.989, 0.801, 20.245], [-3.458, 5.06, 21.173], [-7.341, 2.987, 21.084], [-3.432, 0.872, 21.155], [-7.396, -1.366, 21.152]]}, "structure_relaxed_in_r2scan": {"lattice_angstrom": [[0.0, 8.633, 0.0], [-7.476, -4.317, 0.0], [0.455, 4.349, 37.533]], "species": ["Ni", "Ni", "Ni", "Ni", "Ga", "Ga", "Ga", "Ga", "Ni", "Ni", "Ni", "Ni", "Hf", "Hf", "Hf", "Hf", "O", "O", "O", "O", "O", "O", "O", "O", "O", "Hf", "Ga", "Ga", "Ga", "Ga", "Ga", "O", "O", "O", "O", "O", "O", "O", "O", "O", "Ga", "Ga", "Ga", "Ga", "Ga", "Ga", "O", "O", "O", "O", "O", "O", "O", "O", "O", "Ga", "Ga", "Ga", "Ga", "Ga", "Ga", "O", "O", "O", "O", "O", "O", "O", "O", "O", "Ga", "Ga", "Ga", "Ga", "Ga", "Ga", "O", "O", "O", "O", "O", "O", "O", "O", "O", "Ga", "Ga", "Ga", "Ga", "Ga", "Ga", "O", "O", "O", "O", "O", "O", "O", "O", "O", "Ga", "Ga", "Ga", "Ga", "Ga", "Ga", "O", "O", "O", "O", "O", "O", "O", "O", "O", "Ga", "Ga", "Ga", "Ga", "Ga", "Ga", "O", "O", "O", "O", "O", "O", "O", "O", "O", "Ga", "Ga", "Ga", "Ga", "Ga", "Ga", "O", "O", "O", "O", "O", "O", "O", "O", "O", "Ga", "Ga", "Ga", "Ga", "Ga", "Ga", "O", "O", "O", "O", "O", "O", "O", "O", "O", "Hf", "Hf", "Hf", "Hf", "Ni", "Ni", "Ni", "Ni", "Ga", "Ga", "Ni", "Ga", "Ga", "Ni", "Ni", "Ni", "Hf", "Hf", "Hf", "Hf", "Ni", "Ni", "Ni", "Ni", "Ga", "Ga", "Ga", "Ga", "Ni", "Ni", "Ni", "Ni", "Hf", "Hf", "Hf", "Hf", "Ni", "Ni", "Ni", "Ni", "Ga", "Ga", "Ga", "Ga", "Ni", "Ni", "Ni", "Ni", "Hf", "Hf", "Hf", "Hf"], "cartesian_positions_angstrom": [[-5.289, 2.974, -15.625], [-5.175, -1.345, -15.325], [-1.519, 0.761, -14.809], [-1.52, 5.099, -14.773], [-2.808, 2.899, -14.784], [-6.434, -3.488, -14.818], [-6.498, 0.844, -14.745], [-2.725, -1.369, -14.63], [-0.298, 2.957, -14.068], [-0.139, 7.301, -14.031], [-4.084, 0.77, -13.936], [-4.041, 5.113, -13.972], [-5.141, 2.952, -12.929], [-5.572, -1.057, -12.701], [-0.577, 0.711, -12.376], [-2.018, 4.285, -12.368], [-6.974, 3.224, -11.87], [-4.049, 4.4, -11.785], [-7.018, -0.143, -11.413], [-1.638, 2.556, -11.302], [-6.587, -2.674, -11.278], [-2.046, -0.0, -11.251], [-4.218, -1.479, -11.254], [-1.708, 5.883, -11.218], [-4.743, 1.961, -11.001], [-7.293, 1.643, -10.606], [-4.9, 5.598, -10.479], [-2.939, 1.434, -10.497], [-2.619, -1.404, -10.105], [-0.044, 2.817, -9.883], [-4.936, 2.841, -9.331], [-5.782, 4.419, -9.081], [-0.789, 7.116, -9.073], [-3.488, 5.737, -9.062], [-0.742, 4.435, -9.011], [-3.353, 0.161, -9.028], [-0.962, 1.444, -8.922], [-5.804, -1.582, -8.933], [-3.175, 2.79, -8.946], [-6.021, 1.422, -8.857], [-2.438, 4.393, -8.166], [-0.078, -0.003, -8.158], [-5.004, -0.078, -8.117], [-5.013, -2.85, -7.59], [-2.456, 1.448, -7.587], [-0.021, 5.728, -7.542], [-4.036, 4.322, -6.792], [-6.726, 3.005, -6.765], [-4.218, 1.33, -6.749], [-1.748, 5.645, -6.751], [-6.717, -3.033, -6.714], [-1.535, -0.008, -6.729], [-4.23, -1.317, -6.729], [-1.739, 3.029, -6.709], [-6.504, -0.003, -6.689], [-0.003, 2.861, -5.905], [-2.505, -1.431, -5.896], [-4.982, 2.885, -5.896], [-4.995, 0.007, -5.3], [-7.474, -4.317, -5.317], [-2.487, 4.304, -5.315], [-3.258, -0.128, -4.483], [-0.759, 1.563, -4.484], [-3.476, 2.88, -4.488], [-5.739, 4.183, -4.488], [-3.249, 5.876, -4.5], [-5.963, -1.443, -4.478], [-0.759, 4.193, -4.477], [-5.741, 1.575, -4.485], [-0.979, 7.192, -4.494], [-2.492, 1.439, -3.657], [-4.984, -2.878, -3.657], [0.0, 5.755, -3.657], [0.0, 2.878, -3.064], [-2.492, -1.439, -3.064], [-4.984, 2.878, -3.064], [-6.72, 0.128, -2.24], [-1.736, 2.75, -2.24], [-6.498, -2.878, -2.24], [-1.736, 0.128, -2.24], [-4.228, -1.567, -2.24], [-1.513, 5.755, -2.24], [-4.228, 4.445, -2.24], [-6.72, 2.75, -2.24], [-4.005, 1.439, -2.24], [-4.984, 0.0, -1.417], [-7.476, -4.316, -1.417], [-2.492, 4.316, -1.417], [-2.492, 1.439, -0.823], [-4.984, 5.755, -0.823], [-7.476, 1.439, -0.823], [-0.757, 1.311, 0.0], [-5.741, -1.311, 0.0], [-0.979, 4.316, 0.0], [-3.249, 5.627, 0.0], [-0.757, 7.322, 0.0], [-3.471, 0.0, 0.0], [-5.741, 1.311, 0.0], [-3.249, 3.006, 0.0], [-5.963, 4.316, 0.0], [0.0, 2.878, 0.823], [-2.492, -1.439, 0.823], [-4.984, 2.878, 0.823], [-4.984, 0.0, 1.417], [-7.476, -4.316, 1.417], [-2.492, 4.316, 1.417], [-4.228, 1.567, 2.24], [-6.72, -0.128, 2.24], [-4.005, -1.439, 2.24], [-6.72, -2.75, 2.24], [-1.736, -0.128, 2.24], [-6.498, 2.878, 2.24], [-1.736, 5.884, 2.24], [-4.228, 4.188, 2.24], [-1.513, 2.878, 2.24], [-2.492, 1.439, 3.064], [-4.984, -2.878, 3.064], [0.0, 5.755, 3.064], [0.0, 2.878, 3.657], [-2.492, -1.439, 3.657], [-4.984, 2.878, 3.657], [-5.745, -1.563, 4.52], [-3.241, 0.119, 4.478], [-5.963, 1.432, 4.461], [-0.758, 7.068, 4.472], [-5.748, 4.468, 4.49], [-0.954, 1.427, 4.506], [-3.238, 2.751, 4.442], [-0.752, 4.436, 4.491], [-3.472, 5.763, 4.471], [-4.961, 0.018, 5.335], [-7.469, -4.348, 5.332], [-2.513, 4.325, 5.289], [-2.514, 1.397, 5.883], [-4.955, -2.882, 5.926], [0.024, 5.812, 5.9], [-1.769, 2.978, 6.668], [-6.664, 3.026, 6.685], [-6.427, 0.035, 6.719], [-1.69, 5.62, 6.714], [-4.208, 1.332, 6.69], [-4.022, 4.303, 6.707], [-1.495, 0.02, 6.762], [-4.208, -1.346, 6.778], [-6.717, -2.932, 6.88], [-0.034, 2.99, 7.306], [-4.967, 2.849, 7.618], [-2.418, 7.163, 7.78], [-2.316, 4.3, 8.102], [-4.993, -0.201, 8.203], [-0.134, 0.174, 8.203], [-0.588, 3.934, 8.839], [-3.268, -0.148, 8.912], [-0.839, 7.22, 8.93], [-3.066, 5.775, 8.936], [-3.492, 3.14, 9.032], [-5.486, 1.425, 9.042], [-5.964, 4.064, 9.073], [-5.641, -1.624, 9.421], [-0.967, 1.384, 9.502], [-4.578, 5.228, 10.042], [-3.024, 1.423, 10.052], [-6.917, 2.32, 10.202], [-7.391, -1.358, 10.58], [-1.014, 0.839, 11.702], [-1.029, 5.1, 11.658], [-4.918, -1.386, 11.718], [-4.763, 2.959, 11.756], [-2.312, 7.28, 12.325], [-6.038, 0.718, 12.49], [-3.534, 5.145, 12.454], [-2.273, 2.987, 12.475], [-6.082, 5.11, 12.55], [-3.546, 0.784, 12.5], [-7.294, 2.951, 12.714], [-7.278, -1.398, 13.323], [-1.148, 0.717, 14.12], [-4.679, -1.409, 14.122], [-1.104, 5.194, 14.096], [-4.781, 2.935, 14.12], [-6.062, 0.731, 15.029], [-2.243, 2.981, 15.027], [-6.084, 5.11, 15.08], [-2.283, 7.254, 15.164], [-7.27, -1.368, 15.875], [-3.553, 0.803, 15.891], [-7.271, 2.959, 15.866], [-3.538, 5.111, 15.904], [-1.057, 0.796, 16.732], [-4.774, -1.399, 16.751], [-1.019, 5.123, 16.707], [-4.808, 2.988, 16.695], [-2.292, 7.279, 17.66], [-6.044, 5.115, 17.657], [-2.306, 2.972, 17.583], [-6.006, 0.796, 17.602], [-7.299, -1.333, 18.464], [-3.523, 0.826, 18.529], [-7.25, 2.908, 18.518], [-3.563, 5.127, 18.536], [-1.036, 0.822, 19.349], [-4.804, -1.332, 19.359], [-1.048, 5.128, 19.331], [-4.796, 2.974, 19.397], [-2.345, 7.286, 20.201], [-6.0, 5.204, 20.234], [-2.335, 3.014, 20.106], [-5.978, 0.832, 20.191], [-3.476, 5.106, 21.127], [-7.319, 3.011, 21.086], [-3.427, 0.874, 21.129], [-7.393, -1.298, 21.105]]}}], "notes_on_the_results": {"notes": ["in cell 1 one or more of the contact's atoms have at least four O neighbours, as in their oxide, which the mixed layer's thickness can miss; the barrier is that of this reacted interface", "at electron barriers under 0.27 eV the Fermi level is inside r²SCAN's own conduction band, whose electrons may hold the barrier up", "a negative interface energy may mean that the two crystals gain by reacting, or may come from where a free chemical potential was put in its range. The barrier is that of the arrangements found, and another search could give a different one", "the search could add or remove atoms at the chemical potentials given, as if from a reservoir, and the interface energy includes what that gained; had the two crystals been their only source, with pure elements left over, the same cells would give 0.46 J/m², or less if those elements reacted in turn"]}, "run_times": ["structure search with the learned potential PET-MAD (212 atoms): 1,262 s on 16 vCPUs (AMD EPYC).", "r²SCAN relaxation in our DFT code (212 atoms): 303 s on 16 vCPUs (AMD EPYC).", "r²SCAN single point in our DFT code (212 atoms): 2,911 s on 16 vCPUs (AMD EPYC)."]}